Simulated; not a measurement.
{"formula": "Y2WRu5B2", "space_group": "P4/mbm", "property": "relaxed structure and formation energy", "method": {"name": "r²SCAN", "program": "dft", "known_error": "On alloys and other crystals with few anions or none in our tests, it missed measured formation enthalpies by 0.05 eV per atom and volumes by 1.5% on average. Its competing phases and elements may have used any of our builds. Put on one zero, their energies agreed within 0.13 meV per atom in nine of ten, but about one magnetic run in fifty ended in another state."}, "notes": ["A learned potential took the relaxation's first steps, and DFT finished it. No distortion of lower symmetry was looked for, except any that an order of spins or orbitals brings, so the crystal may be unstable against one.", "The values with spin–orbit coupling rest on a further run, with no atom moved. All the others leave it out.", "The hull is built from a list of measured and predicted phases of these elements, in the same method. Most of those were relaxed by a learned potential and then loosely by DFT, which in a few left the potential's cell as it was.", "In our tests the cohesive energies of 22 transition metals missed by 0.4 eV per atom on average, and a compound carries its elements' errors in proportion.", "The states at the Fermi level are averaged over about 0.1 eV.", "A label such as Ru1 counts that element's sites, in the structure's order.", "Our list of phases has no other structure of this formula, so none was compared."], "structure": {"cell": {"a": 9.588, "c": 3.089}, "sites": [["Y", "4g", 0.1753, 0.6753, 0], ["W", "2a", 0, 0, 0], ["Ru", "2c", 0, 0.5, 0.5], ["Ru", "8j", 0.0695, 0.2154, 0.5], ["B", "4g", 0.3801, 0.8801, 0]], "relaxed_in": "r²SCAN", "before_relaxation": {"source": "a calculated one from the Alexandria database", "space_group": "P4/mbm", "cell": {"a": 9.674, "c": 3.1}, "sites": [["Y", "4g", 0.1759, 0.6759, 0], ["W", "2a", 0, 0, 0], ["Ru", "2c", 0, 0.5, 0.5], ["Ru", "8j", 0.0688, 0.2159, 0.5], ["B", "4g", 0.3807, 0.8807, 0]]}}, "values": {"formation_energy_eV_per_atom": -0.457, "energy_above_hull_meV_per_atom": 0, "cohesive_energy_eV_per_atom": 6.46, "band_gap_eV": 0.0, "states_at_fermi_level_per_eV_per_atom": 0.52, "unenhanced_sommerfeld_coefficient_mJ_per_K2_per_mol_of_atoms": 1.23, "density_g_per_cm3": 10.39, "volume_Å3_per_atom": 14.2, "magnetic_order": "none", "formation_energy_with_spin_orbit_eV_per_atom": -0.454, "band_gap_with_spin_orbit_eV": 0.0, "states_at_fermi_level_with_spin_orbit_per_eV_per_atom": 0.52, "dimensions_of_bonding": 3, "is_polar": false, "nearest_neighbours_Å": {"Ru–B": 2.24, "W–Ru": 2.66, "Y–B": 2.78}, "neighbours": {"Y": "3 B (1 at 2.78 and 2 at 2.88 Å), 10 Ru (2 at 2.84, 4 at 2.92 and 4 at 3.00 Å), 2 Y at 3.09 Å and 2 W at 3.54 Å", "W": "8 Ru at 2.66 Å, 2 W at 3.09 Å and 4 Y at 3.54 Å", "Ru1": "4 B at 2.24 Å, 6 Ru (4 at 2.81 and 2 at 3.09 Å) and 4 Y at 2.84 Å", "Ru2": "2 B at 2.26 Å (86° apart), 2 W at 2.66 Å, 6 Ru at 2.81 to 3.09 Å and 4 Y (2 at 2.92 and 2 at 3.00 Å)", "B": "6 Ru (2 at 2.24 and 4 at 2.26 Å) and 3 Y (1 at 2.78 and 2 at 2.88 Å)"}, "lowest_mixture_of_other_formulas": [{"formula": "YRu2B2", "space_group": "Fddd", "share_of_atoms": 0.5, "formation_energy_eV_per_atom": -0.617, "structure_is_by_analogy": true}, {"formula": "YRu2", "space_group": "P6_3/mmc", "share_of_atoms": 0.3, "formation_energy_eV_per_atom": -0.314, "structure_is_from": "the Materials Project"}, {"formula": "WRu3", "space_group": "P6_3/mmc", "share_of_atoms": 0.133, "formation_energy_eV_per_atom": -0.051, "structure_is_from": "the Materials Project"}, {"formula": "W", "share_of_atoms": 0.067}], "energy_above_that_mixture_meV_per_atom": -47}, "notes_on_the_results": {"notes": ["The formation energy is relative to hcp Y (ferromagnetic in r²SCAN, unlike the real metal; the moments lower that metal by about 40 meV per Y atom), bcc W, hcp Ru and α-rhombohedral B.", "The relaxed crystal is itself among the listed phases, one from Alexandria.", "No lower state came from starting with parallel spins."]}, "run_times": {"relaxation_and_ground_state": ["The learned potential PET-MAD, first guess at the structure, which DFT may not use (20 atoms): 15 s on 4 vCPUs (Intel Xeon).", "r²SCAN single point, 4 runs (20 atoms): from 19 s (108 k-points, light settings) to 59 s (108 k-points, spin-polarised, light settings) on 4 vCPUs (Intel Xeon), summing to 2.6 min.", "r²SCAN single point (20 atoms, 324 k-points): 7 s on 16 vCPUs (AMD EPYC).", "r²SCAN relaxation (20 atoms, 126 k-points, 5 steps): 14 s on 16 vCPUs (Intel Xeon).", "r²SCAN single point with band energies (20 atoms, 144 k-points, bands at 108 k-points): 18 s on 16 vCPUs (AMD EPYC).", "r²SCAN single point with density of states (20 atoms, 90 k-points, 720-point k-mesh for the density of states): 14 s on 16 vCPUs (AMD EPYC).", "r²SCAN+SOC single point with density of states (20 atoms, 90 k-points, 720-point k-mesh for the density of states): 47 s on 16 vCPUs (AMD EPYC).", "Together these used 38 vCPU-minutes."]}}